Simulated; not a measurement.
{"formula": "CaGa2S4", "space_group": "Cccm", "property": "dielectric response", "method": {"name": "r²SCAN perturbation theory, at 0 K", "program": "dft", "known_error": "In our tests against measurements, in r²SCAN, electronic permittivities of main-group and closed-shell compounds were typically 4% too high (65 crystals), and static ones under 20 were 4% off (85, mostly measured at room temperature)."}, "notes": ["The indices and the reflectance, at normal incidence, hold well below the gap and above the vibrations, and the polarisability is by Clausius and Mossotti's relation. A single permittivity is a mean over directions, and the single index and the reflectance follow from the mean electronic permittivity. The principal indices are listed lowest first, and the birefringence is their spread.", "Tensors have x along a and y in the plane of a and b, and a Born tensor is that of the atom at its site's listed position, with a row for each direction of the field. An element's sites are numbered in the structure's order.", "The listed frequencies are harmonic, at Γ and transverse, with each degenerate set given once. Stability away from Γ wasn't calculated.", "The remaining notes are on the crystal's structure and ground state.", "A real form can lie above another if it is made at high pressure or temperature. DFT can also misrank two forms, as r²SCAN puts rutile above anatase, and hcp Co above bcc.", "The gap in r²SCAN is typically 20 to 30% too narrow, by our tests."], "caution": "Some of these results are doubtful; see the notes after them.", "values": {"static_permittivity": 10.6, "electronic_permittivity": 5.17, "ionic_permittivity": 5.47, "refractive_index": 2.27, "principal_refractive_indices": [2.184, 2.191, 2.435], "birefringence": 0.251, "reflectance_below_the_gap": 0.151, "electronic_polarisability_Å3_per_formula_unit": 21.5, "static_permittivity_tensor": [[12.0, 0, 0], [0, 10.7, 0], [0, 0, 9.23]], "electronic_permittivity_tensor": [[5.93, 0, 0], [0, 4.8, 0], [0, 0, 4.77]], "born_charges_e": [{"site": "Ca", "mean": 2.6, "tensor": [[2.01, 0, 0], [0, 2.87, 0], [0, 0, 2.93]]}, {"site": "Ga", "mean": 2.6, "tensor": [[3.54, -0.2, 0], [0.01, 2.16, 0], [0, 0, 2.1]]}, {"site": "S1", "mean": -1.94, "tensor": [[-2.27, -0.27, 0], [-0.3, -1.51, 0], [0, 0, -2.04]]}, {"site": "S2", "mean": -1.96, "tensor": [[-2.27, 0.14, 0], [0.21, -2.08, 0], [0, 0, -1.53]]}], "infrared_active_frequencies_cm-1": [58, 70, 111, 133, 142, 196, 197, 214, 283, 286, 296, 311, 344, 347, 348], "permittivity_that_each_adds": [0.24, 0.0, 0.43, 1.0, 0.45, 0.11, 0.64, 0.73, 1.01, 0.05, 0.01, 0.03, 0.31, 0.21, 0.25], "other_optical_frequencies_cm-1": [88, 93, 97, 101, 116, 120, 124, 147, 160, 173, 187, 193, 204, 217, 224, 291, 303, 304, 311, 360, 362, 382, 407, 414], "highest_polar_longitudinal_frequency_cm-1": 391}, "measured": ["Measured on CaGa2S4 (orthorhombic, Fddd): static permittivity 15."], "structure": {"cell": {"a": 6.01, "b": 10.151, "c": 10.178}, "sites": [["Ca", "4a", 0, 0, 0.25], ["Ga", "8l", 0.0015, 0.2661, 0], ["S", "8k", 0.25, 0.25, 0.1697], ["S", "8l", 0.227, 0.9187, 0]], "relaxed_in": "r²SCAN", "starting_structure": "a calculated one from the Materials Project"}, "ground_state": {"method": "r²SCAN", "program": "dft", "energy_above_hull_meV_per_atom": 18, "magnetic_order": "none"}, "notes_on_the_results": {"notes": ["The k-mesh may be coarse for the vibrations. It wasn't refined further, since a small error in their forces would change the static permittivity by under 4%.", "Of the 5.47 that the ions add to the mean permittivity, 1.01 comes from the vibration at 283 cm⁻¹ (kinetic energy 60% S and 39% Ga), 1.00 from that at 133 cm⁻¹ (82% Ca and 11% Ga) and 0.73 from that at 214 cm⁻¹ (75% S and 17% Ca). The lowest vibration that adds 0.1 or more is at 58 cm⁻¹ (54% Ga and 44% S), and adds 0.24. The polar vibrations' mean frequency, weighted by what each adds and taken over inverse squares, is 151 cm⁻¹.", "The lowest optical vibration's kinetic energy is 54% Ga and 44% S, and the highest one's 75% S and 25% Ga.", "The structure's symmetry forbids piezoelectricity.", "The remaining notes are on the crystal's structure and ground state.", "The crystal lies 18 meV per atom above another structure of this formula, one from the Materials Project in space group Fddd."]}, "run_times": {"this_property": ["r²SCAN DFPT Γ-point phonons, permittivity and Born charges with their ground state (14 atoms, 32 k-points, further k-points of its own for the field's response): 56 s on 4 vCPUs (Intel Xeon 6975P-C)."]}}